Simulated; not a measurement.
{"material": "ZrNi on ZnO(000-1)", "family": "contacts to zinc oxide and gallium oxide", "design": {"semiconductor": "ZnO", "face": "(000-1)", "contact": "ZrNi"}, "name": "ZrNi on ZnO(000-1)", "semiconductor": "ZnO", "semiconductor_face": "(000-1)", "contact": "ZrNi", "contact_structure": "relaxed from COD 2310219", "contact_space_group": "Cmcm", "spin": "none, so any magnetic order is left out", "terminating_element": null, "segregated_element": null, "method": "Periodic cells of alternating semiconductor and contact, each with two interfaces and its own orientation of the contact, which takes the strain. The learned potential PET-MAD chose each cell's endings and arrangement. Our DFT code then relaxed all but the semiconductor's middle in r²SCAN (PAW, 480 eV). A barrier joins r²SCAN's Fermi level to the bulk's HSE06 band edges through the electrostatic potential in that middle, with spin–orbit coupling in the valence edge. It is the named face's, and the interface energy is the mean of that face's and the opposite one's. The interface energy is against the bulk semiconductor and the strained contact, whose strain energy is the learned potential's, at the chemical potentials given, which are in the middle of any range that is left free, and against the pure element for any added atoms. That with no reservoir has each cell at the potentials that favour it least, of those that the two crystals allow. A relaxation has settled once its forces are under 0.12 eV/Å and the next step promises under 0.03 eV, or once they are under 0.35 eV/Å and two steps have gained under 0.03 eV.", "check_against_measurements": {"summary": "This method failed its comparison with measurements on such contacts. Against published electron barriers of 28 contacts on ZnO and β-Ga₂O₃, it was 0.57 eV off (root mean square), and 0.28 eV too low on average. The difference between two contacts was 0.75 eV off, which is worse than the 0.25 eV of predicting none, as it makes barriers vary with the metal far more than measured ones do. Compounds and interface energies are unchecked. That comparison came before the search was made to favour stoichiometric faces, and a rerun of most of its cases was still worse than predicting none. The calculated gaps of ZnO and β-Ga₂O₃ are only 2.50 and 4.19 eV, against a measured 3.35 (as quoted in Allen's thesis, University of Canterbury, 2008) and 4.88 (as quoted by Mock et al., Physical Review B 96, 245205, 2017), so hole barriers are probably too low. So these values are this method's, and aren't known to be a real contact's.", "properties": {}}, "notes": ["on this polar face the barrier is rough, as the potential's slope in the semiconductor's middle is followed in a straight line to the face", "every interface is clean and at 0 K; the search lets the outer 3 to 4 Å of each crystal mix, which for a reactive metal can take up most or all of the contact, as that may be only 11 Å thick", "the search is short and can miss the lowest arrangement, and the barriers have no image lowering or band bending", "the k-mesh is shifted to leave out the zone's centre, so states at a band's very edge aren't sampled; a negative barrier means that the Fermi level lies in the band, and its size is rough", "VASP supplied the band edges' small steps from the k-mesh to the true extrema, and the spin–orbit shift", "in choosing the cells, any more or less O than a stoichiometric face has was priced at whichever end of the semiconductor's range of chemical potentials favours it least", "the search could add or remove outer atoms, so the element that meets the contact needn't be the one that usually ends this face"], "caution": "Some of these results are doubtful; see the notes after them.", "electron_barrier_eV": -0.22, "hole_barrier_eV": 2.72, "hse06_band_gap_eV": 2.5, "interface_energy_J_per_m2": -3.84, "interface_energy_with_no_reservoir_J_per_m2": -1.62, "values_are": "means over the cells", "cells_without_a_result": 0, "barrier_standard_error_eV": 0.19, "barrier_standard_error_is": "from the 0.27 eV by which such a contact's cells usually scatter", "chemical_potentials_against_the_elements_eV": {"Zn": -1.64, "O": -1.64, "Zr": -0.46, "Ni": -0.46}, "cells": [{"contact_face": "(130)", "contact_strains_percent": [6.1, 5.8], "area_angstrom2": 63.6, "formula": "Ni21O64Zn55Zr25", "electron_barrier_eV": -0.23, "hole_barrier_eV": 2.73, "interface_energy_J_per_m2": -3.7, "rough_electron_barrier_at_the_opposite_face_eV": -0.22, "depth_of_the_deepest_atom_whose_bonding_differs_from_the_bulks_angstrom": 5.2, "k_mesh": [4, 4, 1], "largest_force_eV_per_angstrom": 0.078, "relaxation_settled": true, "thickest_mixed_layer_angstrom": 3.2, "contact_atoms": 46, "contact_atoms_over_3.6_angstrom_from_the_semiconductors": 14, "structure_from_the_learned_potential": {"lattice_angstrom": [[6.478, 5.61, 0.0], [-8.097, 2.805, 0.0], [5.441, 1.62, 34.49]], "species": ["Ni", "Ni", "Ni", "Zr", "Zr", "Ni", "Ni", "Ni", "Zr", "Ni", "O", "O", "Zr", "Zr", "O", "O", "Zr", "Zr", "O", "O", "O", "Zr", "O", "O", "O", "Zr", "O", "O", "Zn", "Zn", "O", "O", "Zn", "Zn", "Zn", "Zn", "Zn", "Zn", "Zn", "Zn", "Zn", "Zn", "Zn", "Zn", "O", "O", "O", "O", "O", "O", "O", "Zn", "Zn", "Zn", "Zn", "Zn", "Zn", "Zn", "O", "O", "O", "O", "O", "O", "O", "Zn", "Zn", "Zn", "Zn", "Zn", "Zn", "Zn", "O", "O", "O", "O", "O", "O", "O", "Zn", "Zn", "Zn", "Zn", "Zn", "Zn", "Zn", "O", "O", "O", "O", "O", "O", "O", "Zn", "Zn", "Zn", "Zn", "Zn", "Zn", "Zn", "O", "O", "O", "O", "O", "O", "O", "Zn", "Zn", "Zn", "Zn", "Zn", "Zn", "Zn", "O", "O", "O", "O", "O", "O", "O", "Zn", "Zn", "Zn", "Zn", "Zr", "O", "Zr", "O", "O", "O", "O", "Zr", "Ni", "Zn", "O", "Zr", "Zn", "O", "O", "Ni", "Ni", "Zr", "Ni", "Zr", "Zr", "Zr", "Ni", "Ni", "Ni", "Ni", "Zr", "Zr", "Zr", "Zr", "Ni", "Ni", "Ni", "Ni", "Zr", "Zr", "Zr", "Zr", "Ni", "Ni"], "cartesian_positions_angstrom": [[1.29, 2.539, -14.414], [-7.684, 2.811, -14.343], [4.542, 5.212, -13.824], [-3.562, 1.737, -13.635], [-0.438, 4.351, -13.558], [-5.815, 3.178, -13.134], [-0.911, 1.881, -13.132], [2.116, 4.67, -13.077], [-4.122, 5.388, -12.986], [1.467, 2.505, -12.053], [-0.911, 5.224, -11.795], [-2.936, 7.07, -11.741], [0.113, 0.343, -11.443], [0.676, 6.529, -11.498], [-3.73, 1.682, -11.458], [-3.297, 4.382, -11.368], [-1.982, 2.815, -10.948], [3.492, 5.32, -11.024], [1.296, 1.599, -10.256], [-1.512, 0.958, -10.049], [-0.792, 7.211, -10.164], [-2.353, 5.776, -10.178], [1.632, 5.553, -9.861], [-0.666, 3.869, -9.652], [3.663, 3.682, -9.706], [1.37, 3.497, -9.547], [1.868, 2.786, -7.674], [-4.988, 2.608, -7.591], [3.875, 3.766, -7.71], [-6.531, 3.634, -8.164], [-0.038, 0.072, -7.438], [3.264, 5.654, -7.437], [1.373, 6.244, -7.857], [-1.117, 4.022, -7.712], [-1.642, 1.204, -7.859], [-3.478, 3.536, -8.362], [-1.579, 6.49, -7.492], [-4.862, 2.792, -5.544], [-3.269, 5.581, -5.586], [-1.621, 2.813, -5.659], [0.018, 5.547, -5.663], [0.006, 0.059, -5.412], [1.617, 2.829, -5.603], [3.231, 5.632, -5.437], [-6.444, 3.78, -4.947], [3.224, 3.739, -4.913], [-3.243, 3.728, -4.942], [-1.612, 6.537, -4.966], [-1.63, 0.99, -4.9], [0.02, 3.723, -4.915], [1.572, 6.536, -4.924], [-6.478, 3.74, -2.929], [3.239, 3.74, -2.929], [-3.239, 3.74, -2.929], [-1.619, 6.545, -2.929], [-1.619, 0.935, -2.929], [0.0, 3.74, -2.929], [1.619, 6.545, -2.929], [-4.858, 2.805, -2.296], [-3.239, 5.61, -2.296], [-1.619, 2.805, -2.296], [0.0, 5.61, -2.296], [0.0, 0.0, -2.296], [1.619, 2.805, -2.296], [3.239, 5.61, -2.296], [-4.858, 2.805, -0.316], [-3.239, 5.61, -0.316], [-1.619, 2.805, -0.316], [0.0, 5.61, -0.316], [0.0, 0.0, -0.316], [1.619, 2.805, -0.316], [3.239, 5.61, -0.316], [-6.478, 3.74, 0.316], [3.239, 3.74, 0.316], [-3.239, 3.74, 0.316], [-1.619, 6.545, 0.316], [-1.619, 0.935, 0.316], [0.0, 3.74, 0.316], [1.619, 6.545, 0.316], [-6.478, 3.74, 2.296], [3.239, 3.74, 2.296], [-3.239, 3.74, 2.296], [-1.619, 6.545, 2.296], [-1.619, 0.935, 2.296], [0.0, 3.74, 2.296], [1.619, 6.545, 2.296], [-4.858, 2.805, 2.929], [-3.239, 5.61, 2.929], [-1.619, 2.805, 2.929], [0.0, 5.61, 2.929], [0.0, 0.0, 2.929], [1.619, 2.805, 2.929], [3.239, 5.61, 2.929], [-4.853, 2.807, 4.9], [-3.254, 5.587, 4.908], [-1.623, 2.82, 4.888], [0.009, 5.603, 4.885], [0.021, -0.004, 4.898], [1.62, 2.797, 4.893], [3.215, 5.602, 4.892], [-6.461, 3.745, 5.581], [3.223, 3.742, 5.523], [-3.239, 3.712, 5.579], [-1.605, 6.529, 5.498], [-1.624, 0.936, 5.47], [0.005, 3.744, 5.57], [1.598, 6.553, 5.591], [0.018, 3.7, 7.507], [-1.666, 0.933, 7.402], [1.608, 6.536, 7.533], [-1.711, 6.5, 7.444], [-3.163, 3.767, 7.56], [3.278, 3.702, 7.5], [-6.477, 3.772, 7.536], [-3.25, 5.59, 8.059], [-1.628, 8.385, 7.98], [3.213, 5.608, 8.102], [-1.571, 2.758, 8.176], [1.632, 2.824, 8.237], [-4.85, 2.804, 8.317], [-0.045, 5.598, 8.31], [5.946, 5.627, 9.864], [-1.102, 2.437, 10.1], [3.503, 5.44, 10.072], [1.682, 3.197, 10.165], [-4.72, 2.836, 10.378], [-2.076, 5.64, 10.94], [-0.191, 5.752, 10.329], [1.732, 6.393, 10.612], [-0.381, 7.881, 10.658], [-2.853, 2.68, 10.911], [-4.986, 4.786, 10.886], [-3.684, 6.037, 11.935], [1.957, 4.868, 11.902], [0.083, 3.394, 12.142], [5.508, 5.078, 12.6], [-7.231, 3.357, 12.51], [-2.532, 2.98, 12.774], [-5.245, 2.766, 12.738], [2.43, 5.648, 13.581], [-1.532, 7.044, 14.077], [-4.524, 4.198, 13.923], [4.432, 5.882, 14.177], [-0.591, 2.39, 14.214], [1.835, 3.654, 14.323], [1.149, 7.092, 14.433], [-1.806, 4.607, 14.779], [-3.758, 6.326, 15.207], [-7.004, 3.636, 15.181], [-2.952, 2.304, 15.918], [0.377, 4.94, 16.236], [-1.517, 7.258, 16.609], [-4.823, 4.268, 16.434], [-0.366, 2.371, 16.874], [2.959, 5.319, 16.965], [1.195, 7.345, 17.112], [-2.142, 4.503, 17.276], [5.177, 5.976, 18.375], [1.796, 3.274, 18.183], [0.059, 5.255, 18.772], [-3.17, 2.457, 18.756], [-6.587, 3.414, 18.972], [-3.625, 6.047, 18.808], [2.716, 5.531, 19.54], [-0.413, 2.598, 19.752]]}, "structure_relaxed_in_r2scan": {"lattice_angstrom": [[6.478, 5.61, 0.0], [-8.097, 2.805, 0.0], [5.425, 1.687, 34.469]], "species": ["Ni", "Ni", "Ni", "Zr", "Zr", "Ni", "Ni", "Ni", "Zr", "Ni", "O", "O", "Zr", "Zr", "O", "O", "Zr", "Zr", "O", "O", "O", "Zr", "O", "O", "O", "Zr", "O", "O", "Zn", "Zn", "O", "O", "Zn", "Zn", "Zn", "Zn", "Zn", "Zn", "Zn", "Zn", "Zn", "Zn", "Zn", "Zn", "O", "O", "O", "O", "O", "O", "O", "Zn", "Zn", "Zn", "Zn", "Zn", "Zn", "Zn", "O", "O", "O", "O", "O", "O", "O", "Zn", "Zn", "Zn", "Zn", "Zn", "Zn", "Zn", "O", "O", "O", "O", "O", "O", "O", "Zn", "Zn", "Zn", "Zn", "Zn", "Zn", "Zn", "O", "O", "O", "O", "O", "O", "O", "Zn", "Zn", "Zn", "Zn", "Zn", "Zn", "Zn", "O", "O", "O", "O", "O", "O", "O", "Zn", "Zn", "Zn", "Zn", "Zn", "Zn", "Zn", "O", "O", "O", "O", "O", "O", "O", "Zn", "Zn", "Zn", "Zn", "Zr", "O", "Zr", "O", "O", "O", "O", "Zr", "Ni", "Zn", "O", "Zr", "Zn", "O", "O", "Ni", "Ni", "Zr", "Ni", "Zr", "Zr", "Zr", "Ni", "Ni", "Ni", "Ni", "Zr", "Zr", "Zr", "Zr", "Ni", "Ni", "Ni", "Ni", "Zr", "Zr", "Zr", "Zr", "Ni", "Ni"], "cartesian_positions_angstrom": [[1.293, 2.473, -14.435], [-7.671, 2.758, -14.36], [4.553, 5.187, -13.844], [-3.597, 1.668, -13.666], [-0.432, 4.315, -13.616], [-5.841, 3.145, -13.138], [-0.875, 1.798, -13.171], [2.117, 4.651, -13.098], [-4.127, 5.37, -13.086], [1.505, 2.471, -12.085], [-0.966, 5.113, -11.797], [-2.954, 7.091, -11.739], [0.115, 0.344, -11.365], [0.647, 6.413, -11.484], [-3.777, 1.684, -11.49], [-3.383, 4.393, -11.459], [-1.993, 2.848, -11.079], [3.485, 5.334, -11.03], [1.373, 1.534, -10.194], [-1.541, 1.0, -10.074], [-0.801, 7.138, -10.156], [-2.421, 5.744, -10.23], [1.645, 5.525, -9.829], [-0.62, 3.708, -9.68], [3.696, 3.702, -9.651], [1.393, 3.457, -9.524], [1.826, 2.772, -7.65], [-5.037, 2.622, -7.598], [3.88, 3.753, -7.64], [-6.594, 3.617, -8.178], [-0.081, -0.005, -7.472], [3.262, 5.674, -7.432], [1.364, 6.239, -7.798], [-1.421, 3.891, -7.891], [-1.654, 1.194, -7.867], [-3.7, 3.529, -8.583], [-1.495, 6.411, -7.548], [-4.841, 2.83, -5.56], [-3.247, 5.624, -5.579], [-1.59, 2.828, -5.672], [0.057, 5.598, -5.661], [0.013, 0.032, -5.448], [1.612, 2.842, -5.607], [3.251, 5.645, -5.438], [-6.451, 3.785, -4.942], [3.205, 3.756, -4.883], [-3.22, 3.755, -4.94], [-1.581, 6.537, -4.919], [-1.599, 0.997, -4.894], [0.018, 3.761, -4.926], [1.618, 6.586, -4.892], [-6.478, 3.74, -2.929], [3.239, 3.74, -2.929], [-3.239, 3.74, -2.929], [-1.619, 6.545, -2.929], [-1.619, 0.935, -2.929], [0.0, 3.74, -2.929], [1.619, 6.545, -2.929], [-4.858, 2.805, -2.296], [-3.239, 5.61, -2.296], [-1.619, 2.805, -2.296], [0.0, 5.61, -2.296], [0.0, 0.0, -2.296], [1.619, 2.805, -2.296], [3.239, 5.61, -2.296], [-4.858, 2.805, -0.316], [-3.239, 5.61, -0.316], [-1.619, 2.805, -0.316], [0.0, 5.61, -0.316], [0.0, 0.0, -0.316], [1.619, 2.805, -0.316], [3.239, 5.61, -0.316], [-6.478, 3.74, 0.316], [3.239, 3.74, 0.316], [-3.239, 3.74, 0.316], [-1.619, 6.545, 0.316], [-1.619, 0.935, 0.316], [0.0, 3.74, 0.316], [1.619, 6.545, 0.316], [-6.478, 3.74, 2.296], [3.239, 3.74, 2.296], [-3.239, 3.74, 2.296], [-1.619, 6.545, 2.296], [-1.619, 0.935, 2.296], [0.0, 3.74, 2.296], [1.619, 6.545, 2.296], [-4.858, 2.805, 2.929], [-3.239, 5.61, 2.929], [-1.619, 2.805, 2.929], [0.0, 5.61, 2.929], [0.0, 0.0, 2.929], [1.619, 2.805, 2.929], [3.239, 5.61, 2.929], [-4.857, 2.808, 4.904], [-3.255, 5.585, 4.918], [-1.617, 2.813, 4.898], [0.012, 5.598, 4.888], [0.021, -0.0, 4.908], [1.62, 2.799, 4.9], [3.218, 5.607, 4.905], [-6.46, 3.748, 5.583], [3.223, 3.741, 5.517], [-3.239, 3.705, 5.565], [-1.604, 6.527, 5.484], [-1.622, 0.933, 5.486], [0.006, 3.744, 5.574], [1.595, 6.555, 5.588], [0.016, 3.698, 7.528], [-1.649, 0.916, 7.439], [1.602, 6.55, 7.542], [-1.7, 6.506, 7.439], [-3.165, 3.748, 7.56], [3.272, 3.7, 7.513], [-6.467, 3.777, 7.559], [-3.243, 5.581, 8.019], [-1.603, 8.376, 7.991], [3.2, 5.601, 8.075], [-1.575, 2.755, 8.168], [1.633, 2.829, 8.24], [-4.843, 2.811, 8.323], [-0.047, 5.597, 8.315], [5.922, 5.58, 9.897], [-1.105, 2.361, 10.109], [3.482, 5.436, 10.062], [1.581, 3.146, 10.208], [-4.701, 2.855, 10.404], [-2.078, 5.602, 10.957], [-0.204, 5.813, 10.34], [1.767, 6.407, 10.594], [-0.387, 7.885, 10.662], [-2.83, 2.736, 10.912], [-5.009, 4.81, 10.891], [-3.68, 6.042, 11.959], [1.867, 4.871, 11.904], [0.038, 3.418, 12.175], [5.537, 5.106, 12.566], [-7.177, 3.4, 12.554], [-2.596, 2.944, 12.817], [-5.183, 2.746, 12.688], [2.488, 5.638, 13.578], [-1.512, 7.071, 14.086], [-4.551, 4.227, 13.902], [4.487, 5.853, 14.208], [-0.628, 2.373, 14.181], [1.816, 3.66, 14.38], [1.202, 7.098, 14.428], [-1.758, 4.625, 14.723], [-3.726, 6.315, 15.221], [-7.014, 3.613, 15.16], [-2.938, 2.35, 15.845], [0.379, 4.985, 16.241], [-1.461, 7.206, 16.622], [-4.818, 4.273, 16.43], [-0.391, 2.389, 16.826], [2.983, 5.372, 16.934], [1.227, 7.365, 17.096], [-2.128, 4.532, 17.216], [5.214, 5.962, 18.346], [1.773, 3.305, 18.116], [0.088, 5.259, 18.752], [-3.146, 2.508, 18.707], [-6.601, 3.439, 18.914], [-3.656, 6.074, 18.761], [2.744, 5.507, 19.472], [-0.435, 2.617, 19.715]]}}, {"contact_face": "(110)", "contact_strains_percent": [7.0, 6.4], "area_angstrom2": 72.7, "formula": "Ni24O83Zn72Zr31", "electron_barrier_eV": -0.21, "hole_barrier_eV": 2.71, "interface_energy_J_per_m2": -3.97, "rough_electron_barrier_at_the_opposite_face_eV": -0.14, "depth_of_the_deepest_atom_whose_bonding_differs_from_the_bulks_angstrom": 5.1, "k_mesh": [6, 2, 1], "largest_force_eV_per_angstrom": 0.071, "relaxation_settled": true, "thickest_mixed_layer_angstrom": 3.3, "contact_atoms": 55, "contact_atoms_over_3.6_angstrom_from_the_semiconductors": 24, "structure_from_the_learned_potential": {"lattice_angstrom": [[4.858, 2.805, 0.0], [-6.478, 11.219, 0.0], [-1.183, -0.403, 38.706]], "species": ["Zr", "Zr", "Zr", "Ni", "Ni", "Ni", "Ni", "Ni", "Ni", "O", "O", "Zr", "O", "Zr", "Zr", "O", "Zr", "Zr", "Zr", "O", "O", "O", "O", "O", "O", "O", "O", "Zn", "Zn", "Zn", "Zn", "Zn", "Zn", "O", "Zn", "O", "O", "O", "O", "Zn", "O", "O", "Zn", "Zn", "Zn", "Zn", "Zn", "O", "Zn", "O", "O", "O", "O", "O", "O", "Zn", "Zn", "Zn", "Zn", "Zn", "Zn", "Zn", "Zn", "Zn", "Zn", "O", "O", "O", "O", "O", "O", "O", "O", "Zn", "Zn", "Zn", "Zn", "Zn", "Zn", "Zn", "Zn", "O", "O", "O", "O", "O", "O", "O", "O", "Zn", "Zn", "Zn", "Zn", "Zn", "Zn", "Zn", "Zn", "O", "O", "O", "O", "O", "O", "O", "O", "Zn", "Zn", "Zn", "Zn", "Zn", "Zn", "Zn", "Zn", "O", "O", "O", "O", "O", "O", "O", "O", "Zn", "Zn", "Zn", "Zn", "Zn", "Zn", "Zn", "Zn", "O", "O", "O", "O", "O", "O", "O", "O", "Zn", "Zn", "Zn", "Zn", "Zn", "Zn", "Zn", "Zn", "O", "O", "O", "O", "O", "O", "O", "O", "Zn", "Zn", "Zn", "Zn", "Zn", "Zn", "Zn", "Zr", "O", "O", "O", "Zn", "Zr", "O", "O", "Zr", "Zr", "Zr", "O", "O", "Zr", "O", "Zr", "O", "Ni", "Ni", "Ni", "Ni", "Ni", "Ni", "Zr", "Zr", "Zr", "Zr", "Zr", "Zr", "Ni", "Ni", "Ni", "Ni", "Ni", "Ni", "Zr", "Zr", "Zr", "Zr", "Zr", "Zr", "Ni", "Ni", "Ni", "Ni", "Ni", "Ni", "Zr", "Zr", "Zr"], "cartesian_positions_angstrom": [[-1.714, 4.354, -16.482], [0.345, 0.652, -16.394], [-3.844, 7.859, -16.4], [2.921, 1.904, -15.963], [-1.712, 9.334, -15.932], [0.597, 5.556, -15.77], [-3.971, 10.566, -15.621], [-1.621, 6.822, -15.488], [0.526, 3.147, -15.263], [2.043, 6.56, -14.746], [0.046, 1.409, -14.407], [-1.342, 11.715, -14.483], [0.456, 10.534, -14.244], [2.83, 4.614, -14.15], [0.334, 8.018, -13.929], [-4.894, 10.294, -13.687], [-1.165, 4.978, -13.452], [1.986, 1.214, -13.558], [-3.028, 9.129, -13.488], [-2.62, 11.388, -12.979], [2.283, 3.192, -12.854], [-2.896, 5.737, -12.717], [-1.138, 8.671, -12.764], [0.166, 6.204, -12.663], [-1.285, 3.109, -12.663], [1.676, 1.083, -11.366], [-3.208, 9.256, -11.294], [1.806, 3.044, -10.912], [-3.083, 5.719, -10.726], [-1.427, 8.448, -10.817], [-1.422, 2.938, -10.708], [0.196, 5.804, -10.691], [-3.091, 11.274, -10.85], [-1.427, 12.324, -10.326], [-6.286, 11.379, -10.632], [0.23, 3.89, -10.157], [3.427, 3.852, -10.13], [0.119, 9.417, -10.096], [1.827, 6.673, -10.081], [0.122, 11.277, -10.511], [-1.482, 6.664, -10.081], [-3.368, 11.138, -8.924], [0.112, 3.759, -8.138], [1.706, 6.597, -8.088], [-1.576, 6.624, -8.083], [3.297, 3.758, -8.109], [0.022, 9.381, -8.067], [-6.438, 11.179, -7.569], [-1.728, 12.125, -8.225], [-0.041, 11.286, -7.596], [-1.654, 8.513, -7.517], [1.699, 2.747, -7.548], [0.062, 5.648, -7.546], [-1.526, 2.831, -7.54], [-3.198, 5.669, -7.508], [-4.632, 12.002, -7.668], [-3.275, 9.628, -7.652], [-0.055, 11.233, -5.531], [-3.279, 11.209, -5.651], [1.64, 8.433, -5.507], [-1.616, 8.424, -5.486], [3.273, 5.622, -5.532], [0.033, 5.626, -5.538], [-0.017, -0.041, -5.524], [1.632, 2.814, -5.508], [-1.669, 12.133, -4.909], [1.583, 0.945, -4.905], [0.009, 9.362, -4.932], [-3.261, 9.325, -4.907], [1.651, 6.558, -4.93], [-1.588, 6.552, -4.927], [3.248, 3.752, -4.934], [0.023, 3.762, -4.93], [-1.619, 12.154, -2.929], [1.619, 0.935, -2.929], [0.0, 9.35, -2.929], [-3.239, 9.35, -2.929], [1.619, 6.545, -2.929], [-1.619, 6.545, -2.929], [3.239, 3.74, -2.929], [0.0, 3.74, -2.929], [0.0, 11.219, -2.296], [-3.239, 11.219, -2.296], [1.619, 8.415, -2.296], [-1.619, 8.415, -2.296], [3.239, 5.61, -2.296], [0.0, 5.61, -2.296], [0.0, 0.0, -2.296], [1.619, 2.805, -2.296], [0.0, 11.219, -0.316], [-3.239, 11.219, -0.316], [1.619, 8.415, -0.316], [-1.619, 8.415, -0.316], [3.239, 5.61, -0.316], [0.0, 5.61, -0.316], [0.0, 0.0, -0.316], [1.619, 2.805, -0.316], [-1.619, 12.154, 0.316], [1.619, 0.935, 0.316], [0.0, 9.35, 0.316], [-3.239, 9.35, 0.316], [1.619, 6.545, 0.316], [-1.619, 6.545, 0.316], [3.239, 3.74, 0.316], [0.0, 3.74, 0.316], [-1.619, 12.154, 2.296], [1.619, 0.935, 2.296], [0.0, 9.35, 2.296], [-3.239, 9.35, 2.296], [1.619, 6.545, 2.296], [-1.619, 6.545, 2.296], [3.239, 3.74, 2.296], [0.0, 3.74, 2.296], [0.0, 11.219, 2.929], [-3.239, 11.219, 2.929], [1.619, 8.415, 2.929], [-1.619, 8.415, 2.929], [3.239, 5.61, 2.929], [0.0, 5.61, 2.929], [0.0, 0.0, 2.929], [1.619, 2.805, 2.929], [-0.026, 11.185, 4.88], [-3.242, 11.214, 4.882], [1.617, 8.388, 4.898], [-1.614, 8.396, 4.898], [3.247, 5.632, 4.904], [0.029, 5.615, 4.898], [-0.024, -0.01, 4.886], [1.618, 2.831, 4.892], [-1.625, 12.149, 5.528], [1.604, 0.948, 5.472], [0.009, 9.326, 5.556], [-3.257, 9.332, 5.468], [1.636, 6.53, 5.644], [-1.611, 6.512, 5.528], [3.235, 3.77, 5.572], [0.002, 3.755, 5.604], [-4.883, 12.12, 7.4], [-3.328, 9.305, 7.403], [-1.647, 6.499, 7.475], [0.07, 3.812, 7.551], [3.253, 3.721, 7.521], [-1.626, 12.111, 7.493], [0.0, 9.329, 7.528], [1.609, 6.567, 7.616], [-1.676, 8.4, 7.986], [-3.27, 11.191, 8.025], [1.646, 2.775, 8.127], [-1.622, 13.992, 8.107], [-0.034, 11.189, 8.185], [1.622, 8.421, 8.246], [-0.014, 5.643, 8.289], [-1.555, 2.842, 8.361], [-1.882, 8.415, 9.936], [-3.251, 10.776, 9.956], [1.7, 2.094, 9.996], [-6.13, 11.192, 10.064], [-0.374, 6.234, 10.173], [-4.62, 8.367, 10.196], [-3.188, 5.815, 10.284], [-1.237, 2.678, 10.37], [-1.748, 12.172, 10.676], [2.954, 3.652, 10.713], [-0.02, 3.636, 11.74], [1.534, 6.537, 11.78], [-0.446, 8.372, 12.392], [2.294, 1.599, 12.343], [-2.048, 9.863, 12.562], [-2.308, 11.895, 12.655], [1.911, 3.793, 12.633], [-1.153, 5.118, 12.913], [-1.921, 7.093, 13.005], [-5.383, 9.905, 13.326], [-3.522, 8.765, 13.552], [3.838, 3.916, 13.556], [1.037, 0.839, 13.754], [0.462, 9.704, 13.664], [1.076, 6.143, 14.142], [3.252, 2.395, 14.754], [-1.255, 9.947, 14.594], [-1.327, 7.298, 14.877], [0.895, 3.503, 15.039], [-3.416, 11.102, 15.274], [3.23, 5.032, 15.377], [1.028, 8.572, 15.402], [-1.112, 12.362, 15.699], [1.813, 1.66, 16.692], [-0.256, 5.402, 16.305], [-2.497, 9.054, 16.595], [4.275, 3.092, 17.196], [2.103, 6.776, 17.056], [-0.063, 10.421, 17.138], [-2.428, 11.613, 17.918], [1.867, 4.196, 17.661], [-0.309, 7.807, 17.585], [-4.932, 10.144, 18.523], [-0.683, 2.804, 18.4], [-2.75, 6.348, 18.377], [3.082, 2.434, 19.396], [0.87, 6.067, 19.281], [-1.178, 9.741, 19.36], [0.554, 0.968, 20.021], [-1.538, 4.673, 20.033], [-3.694, 8.312, 20.04], [-1.254, 12.28, 20.696], [2.976, 4.836, 20.623], [0.885, 8.513, 20.621], [-3.673, 10.901, 21.227], [0.537, 3.382, 21.319], [-1.573, 7.125, 21.281]]}, "structure_relaxed_in_r2scan": {"lattice_angstrom": [[4.858, 2.805, 0.0], [-6.478, 11.219, 0.0], [-1.087, -0.352, 38.648]], "species": ["Zr", "Zr", "Zr", "Ni", "Ni", "Ni", "Ni", "Ni", "Ni", "O", "O", "Zr", "O", "Zr", "Zr", "O", "Zr", "Zr", "Zr", "O", "O", "O", "O", "O", "O", "O", "O", "Zn", "Zn", "Zn", "Zn", "Zn", "Zn", "O", "Zn", "O", "O", "O", "O", "Zn", "O", "O", "Zn", "Zn", "Zn", "Zn", "Zn", "O", "Zn", "O", "O", "O", "O", "O", "O", "Zn", "Zn", "Zn", "Zn", "Zn", "Zn", "Zn", "Zn", "Zn", "Zn", "O", "O", "O", "O", "O", "O", "O", "O", "Zn", "Zn", "Zn", "Zn", "Zn", "Zn", "Zn", "Zn", "O", "O", "O", "O", "O", "O", "O", "O", "Zn", "Zn", "Zn", "Zn", "Zn", "Zn", "Zn", "Zn", "O", "O", "O", "O", "O", "O", "O", "O", "Zn", "Zn", "Zn", "Zn", "Zn", "Zn", "Zn", "Zn", "O", "O", "O", "O", "O", "O", "O", "O", "Zn", "Zn", "Zn", "Zn", "Zn", "Zn", "Zn", "Zn", "O", "O", "O", "O", "O", "O", "O", "O", "Zn", "Zn", "Zn", "Zn", "Zn", "Zn", "Zn", "Zn", "O", "O", "O", "O", "O", "O", "O", "O", "Zn", "Zn", "Zn", "Zn", "Zn", "Zn", "Zn", "Zr", "O", "O", "O", "Zn", "Zr", "O", "O", "Zr", "Zr", "Zr", "O", "O", "Zr", "O", "Zr", "O", "Ni", "Ni", "Ni", "Ni", "Ni", "Ni", "Zr", "Zr", "Zr", "Zr", "Zr", "Zr", "Ni", "Ni", "Ni", "Ni", "Ni", "Ni", "Zr", "Zr", "Zr", "Zr", "Zr", "Zr", "Ni", "Ni", "Ni", "Ni", "Ni", "Ni", "Zr", "Zr", "Zr"], "cartesian_positions_angstrom": [[-1.721, 4.338, -16.441], [0.308, 0.641, -16.413], [-3.821, 7.892, -16.421], [2.936, 1.904, -15.95], [-1.709, 9.373, -15.966], [0.576, 5.535, -15.811], [-3.972, 10.574, -15.612], [-1.636, 6.837, -15.473], [0.546, 3.149, -15.253], [2.029, 6.567, -14.714], [0.038, 1.419, -14.416], [-1.379, 11.748, -14.551], [0.471, 10.5, -14.282], [2.831, 4.609, -14.174], [0.381, 8.033, -13.983], [-4.891, 10.284, -13.697], [-1.17, 4.951, -13.438], [1.96, 1.232, -13.584], [-3.05, 9.101, -13.511], [-2.609, 11.404, -13.014], [2.318, 3.196, -12.847], [-2.896, 5.759, -12.713], [-1.135, 8.639, -12.83], [0.175, 6.178, -12.685], [-1.275, 3.084, -12.642], [1.66, 1.09, -11.382], [-3.2, 9.242, -11.327], [1.801, 3.046, -10.941], [-3.08, 5.727, -10.744], [-1.409, 8.439, -10.889], [-1.422, 2.926, -10.713], [0.21, 5.804, -10.726], [-3.087, 11.28, -10.918], [-1.415, 12.33, -10.327], [-6.291, 11.38, -10.661], [0.23, 3.896, -10.154], [3.422, 3.845, -10.118], [0.117, 9.418, -10.112], [1.825, 6.679, -10.077], [0.133, 11.287, -10.526], [-1.473, 6.668, -10.093], [-3.37, 11.132, -8.983], [0.103, 3.76, -8.156], [1.695, 6.593, -8.101], [-1.584, 6.619, -8.113], [3.293, 3.753, -8.119], [0.014, 9.375, -8.096], [-6.44, 11.175, -7.574], [-1.74, 12.12, -8.278], [-0.04, 11.28, -7.608], [-1.658, 8.5, -7.523], [1.685, 2.748, -7.55], [0.053, 5.647, -7.533], [-1.536, 2.833, -7.53], [-3.204, 5.664, -7.504], [-4.618, 11.985, -7.688], [-3.276, 9.646, -7.677], [-0.052, 11.238, -5.563], [-3.265, 11.215, -5.646], [1.638, 8.44, -5.516], [-1.623, 8.434, -5.507], [3.275, 5.621, -5.536], [0.031, 5.627, -5.543], [-0.012, -0.041, -5.548], [1.635, 2.803, -5.527], [-1.66, 12.135, -4.893], [1.575, 0.946, -4.885], [0.006, 9.364, -4.923], [-3.266, 9.314, -4.887], [1.652, 6.561, -4.916], [-1.588, 6.555, -4.913], [3.247, 3.752, -4.924], [0.026, 3.764, -4.915], [-1.619, 12.154, -2.929], [1.619, 0.935, -2.929], [0.0, 9.35, -2.929], [-3.239, 9.35, -2.929], [1.619, 6.545, -2.929], [-1.619, 6.545, -2.929], [3.239, 3.74, -2.929], [0.0, 3.74, -2.929], [0.0, 11.219, -2.296], [-3.239, 11.219, -2.296], [1.619, 8.415, -2.296], [-1.619, 8.415, -2.296], [3.239, 5.61, -2.296], [0.0, 5.61, -2.296], [0.0, 0.0, -2.296], [1.619, 2.805, -2.296], [0.0, 11.219, -0.316], [-3.239, 11.219, -0.316], [1.619, 8.415, -0.316], [-1.619, 8.415, -0.316], [3.239, 5.61, -0.316], [0.0, 5.61, -0.316], [0.0, 0.0, -0.316], [1.619, 2.805, -0.316], [-1.619, 12.154, 0.316], [1.619, 0.935, 0.316], [0.0, 9.35, 0.316], [-3.239, 9.35, 0.316], [1.619, 6.545, 0.316], [-1.619, 6.545, 0.316], [3.239, 3.74, 0.316], [0.0, 3.74, 0.316], [-1.619, 12.154, 2.296], [1.619, 0.935, 2.296], [0.0, 9.35, 2.296], [-3.239, 9.35, 2.296], [1.619, 6.545, 2.296], [-1.619, 6.545, 2.296], [3.239, 3.74, 2.296], [0.0, 3.74, 2.296], [0.0, 11.219, 2.929], [-3.239, 11.219, 2.929], [1.619, 8.415, 2.929], [-1.619, 8.415, 2.929], [3.239, 5.61, 2.929], [0.0, 5.61, 2.929], [0.0, 0.0, 2.929], [1.619, 2.805, 2.929], [-0.02, 11.185, 4.887], [-3.244, 11.222, 4.892], [1.623, 8.382, 4.91], [-1.613, 8.394, 4.911], [3.251, 5.637, 4.92], [0.033, 5.616, 4.914], [-0.02, 0.003, 4.896], [1.619, 2.844, 4.907], [-1.619, 12.159, 5.489], [1.603, 0.963, 5.462], [0.017, 9.32, 5.528], [-3.254, 9.337, 5.441], [1.637, 6.527, 5.653], [-1.607, 6.506, 5.524], [3.236, 3.776, 5.575], [0.001, 3.76, 5.618], [-4.881, 12.159, 7.411], [-3.309, 9.326, 7.394], [-1.65, 6.504, 7.49], [0.062, 3.816, 7.59], [3.252, 3.719, 7.547], [-1.61, 12.122, 7.471], [0.004, 9.321, 7.522], [1.606, 6.565, 7.653], [-1.668, 8.404, 7.946], [-3.255, 11.215, 7.953], [1.64, 2.793, 8.146], [-1.61, 13.994, 8.076], [-0.022, 11.188, 8.105], [1.62, 8.422, 8.241], [-0.026, 5.653, 8.315], [-1.556, 2.833, 8.372], [-1.964, 8.444, 9.924], [-3.264, 10.772, 9.91], [1.776, 2.055, 10.05], [-5.952, 11.109, 10.021], [-0.398, 6.279, 10.204], [-4.649, 8.318, 10.139], [-3.262, 5.936, 10.295], [-1.231, 2.615, 10.392], [-1.718, 12.11, 10.638], [2.965, 3.59, 10.72], [-0.014, 3.612, 11.727], [1.532, 6.55, 11.801], [-0.498, 8.332, 12.397], [2.334, 1.568, 12.4], [-2.134, 9.828, 12.483], [-2.258, 11.872, 12.646], [1.894, 3.81, 12.638], [-1.13, 5.099, 12.937], [-1.989, 7.056, 13.015], [-5.338, 9.924, 13.227], [-3.523, 8.722, 13.568], [3.829, 3.913, 13.573], [1.014, 0.856, 13.781], [0.404, 9.707, 13.666], [1.022, 6.096, 14.146], [3.238, 2.367, 14.714], [-1.301, 9.952, 14.581], [-1.36, 7.3, 14.871], [0.877, 3.472, 15.03], [-3.452, 11.061, 15.312], [3.178, 5.018, 15.389], [0.958, 8.554, 15.411], [-1.15, 12.332, 15.704], [1.841, 1.694, 16.711], [-0.314, 5.37, 16.32], [-2.458, 9.05, 16.643], [4.283, 3.093, 17.186], [2.072, 6.77, 17.047], [-0.036, 10.459, 17.19], [-2.43, 11.606, 17.932], [1.846, 4.2, 17.677], [-0.327, 7.788, 17.622], [-4.945, 10.176, 18.449], [-0.682, 2.812, 18.367], [-2.748, 6.32, 18.36], [3.109, 2.46, 19.372], [0.891, 6.073, 19.279], [-1.169, 9.761, 19.37], [0.587, 0.989, 19.946], [-1.479, 4.7, 20.026], [-3.677, 8.335, 19.914], [-1.235, 12.307, 20.637], [3.015, 4.874, 20.568], [0.938, 8.542, 20.597], [-3.684, 10.924, 21.125], [0.628, 3.401, 21.251], [-1.514, 7.164, 21.223]]}}], "notes_on_the_results": {"notes": ["in cells 1 and 2 one or more of the contact's atoms have at least four O neighbours, as in their oxide, which the mixed layer's thickness can miss; the barrier is that of this reacted interface", "in cells 1 and 2 the two interfaces together hold much more O than the semiconductor's formula gives, as the search could add and remove atoms; a real contact with less O to draw on could have another barrier", "at electron barriers under 0.37 eV the Fermi level is inside r²SCAN's own conduction band, whose electrons may hold the barrier up", "in all of its cells the two crystals have mixed, so the interface isn't abrupt: the barrier there is that of the mixed layer found, and not of the contact's own crystal and face, and the interface energy includes the heat of that reaction, as far as this thin cell and short search let it go", "the search could add or remove atoms at the chemical potentials given, as if from a reservoir, and the interface energy includes what that gained; had the two crystals been their only source, with pure elements left over, the same cells would give −1.62 J/m², or less if those elements reacted in turn"]}, "run_times": ["structure search with the learned potential PET-MAD, 2 runs (165 to 210 atoms): 821 to 914 s each on 16 vCPUs (AMD EPYC).", "r²SCAN relaxation in our DFT code, 2 runs (165 to 210 atoms): 283 to 403 s each on 16 vCPUs (AMD EPYC, Intel Xeon).", "r²SCAN single point in our DFT code (165 atoms): 1,389 s on 16 vCPUs (AMD EPYC).", "r²SCAN single point in our DFT code (210 atoms): 464 s on 16 vCPUs (AMD EPYC)."]}